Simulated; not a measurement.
{"formula": "K3LuGe2O7", "space_group": "P6_3/mmc", "property": "relaxed structure and formation energy", "method": {"name": "r²SCAN", "program": "dft", "known_error": "On oxides and halides in our tests, it missed measured formation enthalpies by 0.07 eV per atom and volumes by 1% on average. Its competing phases and elements may have used any of our builds. Put on one zero, their energies agreed within 0.13 meV per atom in nine of ten, but about one magnetic run in fifty ended in another state."}, "notes": ["A learned potential took the relaxation's first steps, and DFT finished it. No distortion of lower symmetry was looked for, except any that an order of spins or orbitals brings, so the crystal may be unstable against one.", "The hull is built from a list of measured and predicted phases of these elements, in the same method. Most of those were relaxed by a learned potential and then loosely by DFT, which in a few left the potential's cell as it was.", "A label such as K1 counts that element's sites, in the structure's order.", "The formation energy is relative to bcc K, hcp Lu (ferromagnetic in r²SCAN, unlike the real metal; the moments lower that metal by about 25 meV per Lu atom), diamond Ge and O₂ molecules.", "Our list of phases has no other structure of this formula, so none was compared.", "The gap in r²SCAN is typically 20 to 30% too narrow, by our tests."], "structure": {"cell": {"a": 5.875, "c": 14.593}, "sites": [["K", "2b", 0, 0, 0.25], ["K", "4f", "1/3", "2/3", 0.5857], ["Lu", "2a", 0, 0, 0], ["Ge", "4f", "1/3", "2/3", 0.1289], ["O", "2c", "1/3", "2/3", 0.25], ["O", "12k", 0.1709, 0.3418, 0.0923]], "relaxed_in": "r²SCAN", "before_relaxation": {"source": "a guess, made by putting other elements into another crystal's structure, and relaxing or resizing it with learned potentials", "space_group": "P6_3/mmc", "cell": {"a": 5.872, "c": 14.535}, "sites": [["K", "2b", 0, 0, 0.25], ["K", "4f", "1/3", "2/3", 0.5879], ["Lu", "2a", 0, 0, 0], ["Ge", "4f", "1/3", "2/3", 0.1284], ["O", "2c", "1/3", "2/3", 0.25], ["O", "12k", 0.1706, 0.3412, 0.0921]]}}, "values": {"formation_energy_eV_per_atom": -2.337, "energy_above_hull_meV_per_atom": 0, "cohesive_energy_eV_per_atom": 4.99, "band_gap_eV": 3.81, "gap_is_direct": true, "least_direct_gap_eV": 3.81, "density_g_per_cm3": 4.18, "volume_Å3_per_atom": 16.78, "magnetic_order": "none", "dimensions_of_bonding": 3, "is_polar": false, "nearest_neighbours_Å": {"Ge–O": 1.74, "Lu–O": 2.2, "K–O": 2.88}, "neighbours": {"K1": "9 O (6 at 2.88 and 3 at 3.39 Å)", "K2": "9 O (6 at 2.94 and 3 at 3.08 Å)", "Lu": "6 O at 2.20 Å [LuO₆ octahedron, angles 86 to 94°]", "Ge": "4 O (3 at 1.74 and 1 at 1.77 Å) [GeO₄ tetrahedron]", "O1": "2 Ge at 1.77 Å (180° apart) and 3 K at 3.39 Å", "O2": "1 Ge at 1.74 Å, 1 Lu at 2.20 Å and 4 K (1 at 2.88, 2 at 2.94 and 1 at 3.08 Å)"}, "shortest_distances_of_other_pairs_Å": {"K–Ge": 3.13, "Ge–Ge": 3.53, "K–Lu": 3.62, "Lu–Ge": 3.88}, "lowest_mixture_of_other_formulas": [{"formula": "K2GeO3", "space_group": "Cmce", "share_of_atoms": 0.615, "formation_energy_eV_per_atom": -1.932, "structure_is_by_analogy": true}, {"formula": "KLuGe2O6", "space_group": "C2/c", "share_of_atoms": 0.256, "formation_energy_eV_per_atom": -2.441, "structure_is_from": "OQMD"}, {"formula": "Lu2O3", "space_group": "Ia-3", "share_of_atoms": 0.128, "formation_energy_eV_per_atom": -3.86, "structure_is_from": "the Materials Project"}], "energy_above_that_mixture_meV_per_atom": -27}, "notes_on_the_results": {"notes": ["Through its 6 O, Lu shares corners with 6 Ge. Through its 4 O, Ge shares corners with 3 Lu and 1 Ge (Ge–O–Ge 180°). That count leaves out K.", "The relaxed crystal is itself among the listed phases, one built by analogy with a form of K₃LuSi₂O₇.", "No moments survive from a start with parallel spins.", "The band gap is direct, at Γ."]}, "run_times": {"relaxation_and_ground_state": ["The learned potential PET-MAD, first guess at the structure, which DFT may not use (26 atoms): 14 s on 4 vCPUs (AMD EPYC).", "r²SCAN single point, 2 runs (26 atoms): 27 s (147 k-points) and 34 s (32 k-points, spin-polarised) on 4 vCPUs (Intel Xeon).", "r²SCAN relaxation (26 atoms, 32 k-points, 5 steps): 19 s on 16 vCPUs (Intel Xeon).", "r²SCAN single point with band energies (26 atoms, 32 k-points, bands at 40 k-points): 25 s on 16 vCPUs (Intel Xeon).", "r²SCAN single point with band energies (26 atoms, 32 k-points, bands at 3 k-points): 19 s on 4 vCPUs (Intel Xeon).", "Together these used 18 vCPU-minutes."]}}